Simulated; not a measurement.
{"formula": "Ba2CuGa4Ge3", "space_group": "P-4m2", "property": "relaxed structure and formation energy", "method": {"name": "r²SCAN", "program": "dft", "known_error": "On alloys and other crystals with few anions or none in our tests, it missed measured formation enthalpies by 0.05 eV per atom and volumes by 1.5% on average. Its competing phases and elements may have used any of our builds. Put on one zero, their energies agreed within 0.13 meV per atom in nine of ten, but about one magnetic run in fifty ended in another state."}, "notes": ["A learned potential took the relaxation's first steps, and DFT finished it. No distortion of lower symmetry was looked for, except any that an order of spins or orbitals brings, so the crystal may be unstable against one.", "The hull is built from a list of measured and predicted phases of these elements, in the same method. Most of those were relaxed by a learned potential and then loosely by DFT, which in a few left the potential's cell as it was.", "In our tests the cohesive energies of 22 transition metals missed by 0.4 eV per atom on average, and a compound carries its elements' errors in proportion.", "The states at the Fermi level are averaged over about 0.1 eV.", "A label such as Ga1 counts that element's sites, in the structure's order.", "The formation energy is relative to bcc Ba, fcc Cu, α-Ga and diamond Ge.", "Our list of phases has no other structure of this formula, so none was compared."], "values": {"formation_energy_eV_per_atom": -0.377, "energy_above_hull_meV_per_atom": 95, "cohesive_energy_eV_per_atom": 3.47, "band_gap_eV": 0.0, "states_at_fermi_level_per_eV_per_atom": 0.35, "unenhanced_sommerfeld_coefficient_mJ_per_K2_per_mol_of_atoms": 0.82, "density_g_per_cm3": 6.26, "volume_Å3_per_atom": 22.16, "magnetic_order": "none", "dimensions_of_bonding": 3, "is_polar": false, "nearest_neighbours_Å": {"Cu–Ga": 2.61, "Ga–Ge": 2.61, "Ba–Cu": 3.43}, "neighbours": {"Ba": "2 Cu at 3.43 Å, 6 Ge (2 at 3.43 and 4 at 3.53 Å) and 9 Ga (8 at 3.52 and 1 at 3.76 Å) [1 more Ge at 3.98 Å]", "Cu": "4 Ga at 2.61 Å, 4 Ge at 3.27 Å and 4 Ba at 3.43 Å", "Ga1 and Ga2": "4 Ge at 2.66 Å, 4 Ga at 3.27 Å and 4 Ba at 3.52 Å", "Ga3": "2 Cu at 2.61 Å, 3 Ge (2 at 2.61 and 1 at 2.65 Å) and 5 Ba (4 at 3.52 and 1 at 3.76 Å)", "Ge1": "4 Ga at 2.61 Å, 4 Cu at 3.27 Å and 4 Ba at 3.43 Å", "Ge2": "5 Ga (1 at 2.65 and 4 at 2.66 Å) and 4 Ba at 3.53 Å [1 more Ba at 3.98 Å]"}, "lowest_mixture_of_other_formulas": [{"formula": "BaGa2Ge2", "space_group": "Pnma", "share_of_atoms": 0.562, "formation_energy_eV_per_atom": -0.49, "structure_is_by_analogy": true}, {"formula": "BaGa4", "space_group": "I4/mmm", "share_of_atoms": 0.188, "formation_energy_eV_per_atom": -0.509, "structure_is_from": "the Materials Project"}, {"formula": "Ba2CuGe3", "space_group": "Fmmm", "share_of_atoms": 0.15, "formation_energy_eV_per_atom": -0.602, "structure_is_from": "OQMD"}, {"formula": "Cu3Ga", "space_group": "P6_3/mmc", "share_of_atoms": 0.1, "formation_energy_eV_per_atom": -0.105, "structure_is_from": "the Materials Project"}], "energy_above_that_mixture_meV_per_atom": 95}, "structure": {"cell": {"a": 4.62, "c": 10.382}, "sites": [["Ba", "2g", 0, 0.5, 0.2445], ["Cu", "1a", 0, 0, 0], ["Ga", "1c", 0.5, 0.5, 0.5], ["Ga", "1d", 0, 0, 0.5], ["Ga", "2g", 0, 0.5, 0.8829], ["Ge", "1b", 0.5, 0.5, 0], ["Ge", "2g", 0, 0.5, 0.6279]], "relaxed_in": "r²SCAN", "before_relaxation": {"source": "a calculated one from the Alexandria database", "space_group": "P-4m2", "cell": {"a": 4.672, "c": 10.543}, "sites": [["Ba", "2g", 0, 0.5, 0.2442], ["Cu", "1a", 0, 0, 0], ["Ga", "1c", 0.5, 0.5, 0.5], ["Ga", "1d", 0, 0, 0.5], ["Ga", "2g", 0, 0.5, 0.8839], ["Ge", "1b", 0.5, 0.5, 0], ["Ge", "2g", 0, 0.5, 0.6293]]}}, "notes_on_the_results": {"notes": ["No moments survive from a start with parallel spins."]}, "run_times": {"relaxation_and_ground_state": ["The learned potential PET-MAD, first guess at the structure, which DFT may not use (10 atoms): 11 s on 4 vCPUs (AMD EPYC).", "r²SCAN single point, 4 runs (10 atoms): from 16 s (75 k-points, spin-polarised) to 40 s (384 k-points) on 4 vCPUs (AMD EPYC), summing to 97 s.", "r²SCAN relaxation (10 atoms, 192 k-points, 5 steps): 8 s on 16 vCPUs (AMD EPYC).", "r²SCAN single point with band energies (10 atoms, 196 k-points, bands at 121 k-points): 18 s on 16 vCPUs (AMD EPYC).", "Together these used 14 vCPU-minutes."]}}